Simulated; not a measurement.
{"formula": "Ca3Ga3Si", "space_group": "C2/m", "property": "relaxed structure and formation energy", "method": {"name": "r²SCAN", "program": "dft", "known_error": "On alloys and other crystals with few anions or none in our tests, it missed measured formation enthalpies by 0.05 eV per atom and volumes by 1.5% on average. Its competing phases and elements may have used any of our builds. Put on one zero, their energies agreed within 0.13 meV per atom in nine of ten, but about one magnetic run in fifty ended in another state."}, "notes": ["A learned potential took the relaxation's first steps, and DFT finished it. No distortion of lower symmetry was looked for, except any that an order of spins or orbitals brings, so the crystal may be unstable against one.", "The hull is built from a list of measured and predicted phases of these elements, in the same method. Most of those were relaxed by a learned potential and then loosely by DFT, which in a few left the potential's cell as it was.", "The states at the Fermi level are averaged over about 0.1 eV.", "A label such as Ca1 counts that element's sites, in the structure's order.", "The formation energy is relative to fcc Ca, α-Ga and diamond Si.", "Our list of phases has no other structure of this formula, so none was compared."], "values": {"formation_energy_eV_per_atom": -0.504, "energy_above_hull_meV_per_atom": 99, "cohesive_energy_eV_per_atom": 3.28, "band_gap_eV": 0.0, "states_at_fermi_level_per_eV_per_atom": 0.52, "unenhanced_sommerfeld_coefficient_mJ_per_K2_per_mol_of_atoms": 1.22, "density_g_per_cm3": 3.61, "volume_Å3_per_atom": 23.51, "magnetic_order": "none", "dimensions_of_bonding": 3, "is_polar": false, "nearest_neighbours_Å": {"Ga–Si": 2.55, "Ga–Ga": 2.65, "Ca–Ga": 3.11, "Ca–Si": 3.11}, "neighbours": {"Ca1": "7 Ga at 3.11 to 3.46 Å, 3 Si (2 at 3.14 and 1 at 3.29 Å) and 4 Ca (1 at 3.53, 2 at 3.82 and 1 at 3.88 Å) [1 more Si at 3.82 Å]", "Ca2": "7 Ga at 3.11 to 3.23 Å and 6 Ca (2 at 3.82, 2 at 3.85 and 2 at 3.86 Å)", "Ca3": "2 Si at 3.11 Å, 6 Ga at 3.11 to 3.22 Å and 6 Ca at 3.82 to 3.88 Å", "Ga1": "3 Si (2 at 2.57 and 1 at 2.60 Å), 6 Ca at 3.19 to 3.46 Å and 2 Ga at 3.32 Å", "Ga2": "2 Ga at 2.65 and 2.66 Å (108° apart) and 7 Ca (4 at 3.11, 2 at 3.18 and 1 at 3.23 Å)", "Ga3": "1 Si at 2.55 Å, 1 Ga at 2.66 Å (Si–Ga–Ga 109°) and 7 Ca at 3.11 to 3.22 Å", "Si": "4 Ga (1 at 2.55, 2 at 2.57 and 1 at 2.60 Å) and 5 Ca (2 at 3.11, 2 at 3.14 and 1 at 3.29 Å) [1 more Ca at 3.82 Å]"}, "shortest_distances_of_other_pairs_Å": {"Si–Si": 3.96}, "lowest_mixture_of_other_formulas": [{"formula": "Ca2GaSi", "space_group": "Amm2", "share_of_atoms": 0.571, "formation_energy_eV_per_atom": -0.604, "structure_is_from": "the Materials Project"}, {"formula": "CaGa2", "space_group": "P6_3/mmc", "share_of_atoms": 0.429, "formation_energy_eV_per_atom": -0.601, "structure_is_from": "the Materials Project"}], "energy_above_that_mixture_meV_per_atom": 99}, "structure": {"cell": {"a": 11.218, "b": 4.209, "c": 14.694, "beta": 108.42}, "sites": [["Ca", "4i", 0.0115, 0, 0.3831], ["Ca", "4i", 0.1122, 0, 0.9239], ["Ca", "4i", 0.2372, 0, 0.2304], ["Ga", "4i", 0.3364, 0, 0.4602], ["Ga", "4i", 0.3993, 0, 0.9229], ["Ga", "4i", 0.4755, 0, 0.7692], ["Si", "4i", 0.2824, 0, 0.6194]], "relaxed_in": "r²SCAN", "before_relaxation": {"source": "a calculated one from the Alexandria database", "space_group": "C2/m", "cell": {"a": 11.199, "b": 4.252, "c": 14.812, "beta": 108.33}, "sites": [["Ca", "4i", 0.0126, 0, 0.382], ["Ca", "4i", 0.1122, 0, 0.9233], ["Ca", "4i", 0.2385, 0, 0.2318], ["Ga", "4i", 0.3398, 0, 0.462], ["Ga", "4i", 0.3972, 0, 0.9223], ["Ga", "4i", 0.4758, 0, 0.7691], ["Si", "4i", 0.2791, 0, 0.6192]]}}, "notes_on_the_results": {"notes": ["No lower state came from starting with parallel or opposed spins."]}, "run_times": {"relaxation_and_ground_state": ["The learned potential PET-MAD, first guess at the structure, which DFT may not use (14 atoms): 13 s on 4 vCPUs (Intel Xeon).", "r²SCAN single point, 2 runs (14 atoms): 19 s (120 k-points, light settings) and 24 s (36 k-points, spin-polarised) on 4 vCPUs (AMD EPYC).", "r²SCAN single point, 9 runs (14 atoms): from 8 s to 21 s (both of those: 120 k-points, spin-polarised, light settings) on 16 vCPUs (AMD EPYC), summing to 2.4 min.", "r²SCAN relaxation (14 atoms, 120 k-points, 6 steps): 15 s on 16 vCPUs (AMD EPYC).", "r²SCAN single point with band energies (14 atoms, 144 k-points, bands at 225 k-points): 38 s on 16 vCPUs (AMD EPYC).", "Together these used 56 vCPU-minutes."]}}